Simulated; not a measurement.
{"formula": "Pt2InGa", "space_group": "P2_1/m", "property": "optical response and colour of a metal", "method": {"name": "r²SCAN", "program": "dft", "known_error": "In our tests on 21 metals, its reflectance near 633 nm missed the measured one by 4 percentage points in the median, but by 19 to 28 in copper, TiN and AuAl₂, and in an earlier test by 38 in VN."}, "notes": ["The spectrum is that of independent particles, without local fields or spin–orbit coupling. The free electrons' damping isn't calculated, but taken as 0.1 eV. The transitions between bands are smeared by 0.1 eV, and their lifetimes, which would smooth peaks and dips, are left out.", "A reflectance is a flat surface's at normal incidence, and the colour is that of its mirror reflection in daylight. They and ε are means over polarisations. The film is free-standing and has that mean ε, and the sunlight is AM1.5G. The sphere is far smaller than the wavelength, and a value for a range is a mean over photon energy.", "The lowest plasmon is taken as the first energy at which ε₁ rises through zero with an ε₂ under 2, or under 5 if that zero is sharp. The strongest peak of energy loss can lie far higher. Over 8 eV ε₁ often grazes zero, so the plasmon can be many eV wide, and another zero could have counted. Its energy hasn't been tested against measurement."], "caution": "The crystal's structure or ground state is in some doubt; see the notes after the results.", "values": {"unscreened_plasma_energy_of_free_electrons_eV": 6.26, "least_unscreened_plasma_energy_over_polarisations_eV": 4.93, "polarisation_of_plasmon_and_onset": "in the direction in which the crystal conducts best", "lowest_plasmon_eV": 12.7, "interband_onset_eV": null, "reflectance_percent": {"450 nm": 51, "550 nm": 52, "633 nm": 54, "650 nm": 54}, "permittivity_at_633_nm": {"ε1": -2.5, "ε2": 14}, "interband_ε2": {"0.5 eV": 33, "0.75 eV": 17, "1 eV": 18, "1.25 eV": 18, "1.5 eV": 17, "2 eV": 14, "3 eV": 11, "5 eV": 8.0}, "plasmonic_quality_−ε1/ε2_at_633_nm": 0.18, "colour_CIELAB": {"L*": 77, "a*": 2, "b*": 1, "C*": 2}, "sunlight_absorbed_by_an_opaque_piece_percent": 38, "daylight_through_a_10_nm_film_percent": 30, "width_of_hyperbolic_range_eV": 0.0, "absorption_of_a_small_sphere_in_water_um2_per_um3": {"400 to 700 nm": 16, "700 to 1350 nm": 7.0}, "mean_interband_ε2_from_800_to_2500_nm": 19}, "structure": {"cell": {"a": 3.912, "b": 5.564, "c": 6.736, "beta": 93.26}, "sites": [["Pt", "4f", 0.2175, 0.0013, 0.2173], ["In", "2e", 0.7372, 0.25, 0.4273], ["Ga", "2e", 0.2967, 0.25, 0.9043]], "relaxed_in": "r²SCAN", "starting_structure": "a guess, made by putting other elements into another crystal's structure, and relaxing or resizing it with learned potentials"}, "ground_state": {"method": "r²SCAN", "program": "dft", "energy_above_hull_meV_per_atom": 0, "magnetic_order": "none"}, "notes_on_the_results": {"notes": ["The free electrons' plasma energy is 6.26 eV (7.1 at 33° from a, 6.5 at 36° from c and 4.9 along b). The plasmon is given for light polarised in the direction in which the crystal conducts best. With the transitions between bands, the lowest plasmon lies at 12.70 eV, where that polarisation's ε₁ rises through zero and ε₂, with the free electrons' part, is 1.7.", "For light polarised in the direction in which the crystal conducts best, the ε₂ of the transitions between bands is already over 1 at 0.3 eV, the lowest energy that is looked at, so no onset is given. A clear window, in which it stays under 1 just above the plasmon, is looked for only where the plasmon lies under 5 eV.", "At 633 nm, by axis, ε is −12 + 12i at 19° from a, −2.9 + 19i at 23° from c and 6.9 + 10i along b. Depending on the polarisation, the reflectance runs from 37 to 69%, a contrast of 33 points by the unrounded values.", "The absorption of a small sphere of it in water has no strong, clear peak between 0.5 and 5 eV, but rises to 67 μm² per μm³ by 5 eV. The sphere's plasmon needs ε₁ near −3.5 and a small ε₂.", "From 1.51 eV to 4.55 eV, ε₁ is negative for one polarisation and positive for another. But to count as hyperbolic it has to be larger in size than ε₂ in both, and no such range is 0.05 eV wide. Within that stretch it comes nearest at 1.92 eV, where ε is −13 + 13i at 19° from a and 6.6 + 9.7i along b.", "The remaining notes are on the crystal's structure and ground state.", "Learned potentials relaxed some other structures of this formula and put them higher, and DFT didn't calculate them, so one may still be lower."]}, "run_times": {"this_property": ["r²SCAN single point with independent-particle optics (8 atoms, 420 k-points, 210-point k-mesh for the optics, 128 bands, k·p interpolation between the k-points): 1.9 min on 4 vCPUs (AMD EPYC)."]}}